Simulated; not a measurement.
{"formula": "Y3GaS6", "space_group": "Cmc2_1", "property": "point defect", "of": {"defect": "S vacancy", "site": ["S", "8b", 0.1626, 0.03, 0.2928]}, "method": {"name": "r²SCAN supercell at one k-point, searched from several starting structures in PBEsol, corrected for its size, and set against HSE06's band edges", "program": "VASP 6.6.1, with our DFT code for the band edges and the permittivity, and pydefect 0.10.1 for the correction", "known_error": "Seven anion vacancies' levels were 0.6 eV from measured ones on average; formation energies were 0.5 eV off for Schottky and Frenkel pairs, nearly all in halides, and a like calculation of neutral oxygen vacancies was 0.8 eV off."}, "notes": ["The remaining notes are on the crystal's structure and ground state.", "The gap in r²SCAN is typically 20 to 30% too narrow, by our tests."], "caution": "Some of these results are doubtful; see the notes after them.", "structure": {"cell": {"a": 10.694, "b": 13.287, "c": 6.451}, "sites": [["Y", "4a", 0, 0.0984, 0], ["Y", "8b", 0.185, 0.4002, 0.0875], ["Ga", "4a", 0, 0.2996, 0.6251], ["S", "4a", 0, 0.2832, 0.2758], ["S", "4a", 0, 0.459, 0.7691], ["S", "8b", 0.1626, 0.03, 0.2928], ["S", "8b", 0.1647, 0.2331, 0.8025]], "relaxed_in": "r²SCAN", "starting_structure": "a calculated one from the Materials Project"}, "values": {"host_band_gap_eV": 3.1, "stable_charges": [2, 1, 0], "further_charges_may_be_stable": true, "transition_levels": [{"charges": "+2/+1", "above_valence_band_eV": 2.45, "below_conduction_band_eV": 0.65}, {"charges": "+1/0", "above_valence_band_eV": 2.81, "below_conduction_band_eV": 0.29}], "formation_energy_with_fermi_level_at_valence_band_top_eV": {"+2": -1.95, "+1": 0.5, "0": 3.31}, "formation_energy_with_fermi_level_in_mid_gap_eV": 1.15, "growth_for_these_energies": {"favours_the_defect": "most", "chemical_potentials_from_elements_at_0_K_eV": {"S": -1.1}, "in_equilibrium_with": ["solid Y₂S₃ (structure by analogy)", "solid GaS from the Materials Project"]}, "opposite_growth": {"chemical_potentials_from_elements_at_0_K_eV": {"S": 0.0}, "in_equilibrium_with": ["elemental S"], "adds_to_formation_energy_eV": 1.1}, "unpaired_electrons": {"+2": 0, "+1": 1, "0": 0}, "capture_of_a_carrier": {"charge_before": 1, "captures": "hole", "zero_phonon_line_eV": 2.45, "relaxation_energy_eV": 0.66, "mean_phonon_energy_meV": 23, "huang_rhys_factor": 28.8, "classical_barrier_to_nonradiative_capture_eV": 1.19, "emission_peak_if_radiative_eV": 1.78, "emission_width_at_300_K_eV": 0.45}}, "ground_state": {"method": "r²SCAN", "program": "our DFT code", "energy_above_hull_meV_per_atom": 0, "magnetic_order": "none"}, "notes_on_the_results": {"notes": ["Charges from +2 to 0 were calculated, in a supercell of 60 atoms whose images lie 10.7 Å apart. There, at one mean-value k-point, away from Γ, VASP relaxed seven defect structures with PBEsol, and then, with r²SCAN, the best at each charge that the defect held. A relaxation stops, often at its first step in the second functional, once it is predicted to gain under 4 meV more in the first or 8 meV in the second, and that gain is counted. One that runs out of steps may have up to 50 meV left. The size correction (after Kumagai and Oba) uses a static permittivity of 12.3 to 13.3 by axis. Of three sites it is on the one that is lowest at a charge of +2, by 0.76 and 0.99 eV in PBEsol. Its other charges were started only there, and on another site its levels may differ. Of the four sites that S has, only three were calculated.", "Aligned by the mean electrostatic potential, HSE06's valence-band top lies 0.39 eV below r²SCAN's, and its conduction-band bottom 0.19 eV above r²SCAN's, whose gap is 2.52 eV with the supercell's settings. Unless it is said below, a deep level stays put while those edges move, so its depth changes by that edge's shift.", "At a charge of +2, its 4 nearest Y (at first 2.67 to 2.78 Å away) move about 0.3 Å outwards. At a charge of +1, with one unpaired electron and 56% of the atoms' spin on two Y, its 4 nearest Y (at first 2.67 to 2.78 Å away) move about 0.15 Å outwards. At a charge of 0, its 4 nearest Y (at first 2.67 to 2.78 Å away) move by under 0.05 Å on average.", "At a charge of +1 the defect can capture a hole from the valence-band top, which frees 2.45 eV. The atoms then move, by 4.0 amu^½ Å in mass-weighted distance, and give 0.66 eV to phonons, so the emission peaks at 1.78 eV. Of that relaxation, 0.21 eV is the correction for the cell's size, mostly for the ions' polarisation beyond it. The motion and its forces are only those within the cell. By the forces that set off that motion, the phonons' mean energy is 23 meV, and so the Huang–Rhys factor is 29. That makes the band 0.29 eV wide at half its height in the cold, and 0.45 eV at 300 K. The two states' parabolas cross 1.2 eV up, which is the classical barrier to capture without light. Any error in HSE06's gap passes into these energies. Stiff modes rule the phonons' mean energy, so the Huang–Rhys factor is a lower bound. The hole is taken from its band's edge, though by this method it first traps itself in this crystal, by perhaps 0.28 eV, which would lower the zero-phonon line by as much. In our tests in GaN, this method's emission peaks were 0.15 to 0.9 eV too low.", "No run was made at a negative charge, since the search stops where PBEsol shows no level of the defect's own for more electrons, so such a state isn't ruled out.", "With the Fermi level at the conduction-band bottom, Ga on S's site and a distant vacancy of Ga together cost 1.6 eV less, so there this vacancy may turn into such a pair.", "With the Fermi level less than 0.97 eV above the valence-band top its energy is below zero, so it would form until it had pushed the Fermi level back.", "HSE06 often makes so wide a gap too narrow, by a few tenths of an eV or, in the widest, by over 2 eV, so levels may lie further from one edge or both than is given, and one just inside the true gap may be missed. The edges' error also passes into the formation energies of charged states, and of those with a shallow or localised carrier."]}, "run_times": {"this_property": ["Our DFT code, r²SCAN single point (20 atoms, 24 k-points): 18 s on 4 vCPUs (AMD EPYC).", "Our DFT code, HSE06 single point with band energies (20 atoms, 36 k-points, bands at 3 k-points): 2.4 min on 32 vCPUs (AMD EPYC).", "Our DFT code, r²SCAN single point with band energies (20 atoms, 54 k-points, bands at 4 k-points): 39 s on 4 vCPUs (AMD EPYC).", "Our DFT code, r²SCAN DFPT Γ-point phonons, permittivity and Born charges with their ground state (20 atoms, 48 k-points, further k-points of its own for the field's response): 91 s on 16 vCPUs (AMD EPYC).", "pydefect, finite-size charge corrections, 9 runs: 2 to 3 s each on 4 vCPUs, summing to 20 s.", "Its runs, timed or not, include those on the perfect crystal, and any on an element, but not those behind its hull of competing phases."]}}